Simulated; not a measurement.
{"formula": "NaSm3SiS7", "space_group": "P6_3", "property": "band gap under pressure", "method": {"name": "r²SCAN, from cells of slightly less and more volume with the shape and atoms relaxed, at 0 K", "program": "our DFT code", "known_error": "In our tests of r²SCAN on nine mostly stiff crystals without moments, the gap's dE/d ln V was on average 1.0 eV from the measured one and its dE/dP 7 meV per GPa, though a soft crystal's error per GPa can be many times that; none of those tests used our PAW files with 4f in the core."}, "notes": ["With 4f held in the core, the band edges are those of the other electrons, and the real crystal may have a 4f level between them.", "The remaining notes are on the crystal's structure and ground state.", "Sm is calculated as trivalent, with its 4f electrons held in the core, so their moment and levels are left out. Its PAW file is pslibrary's, regenerated with an added f projector that was set by agreement with VASP.", "Sm's empty 4f level may really lie below the conduction band, and narrow the gap.", "The gap in r²SCAN is usually too narrow, unless a real 4f level lies inside it."], "values": {"gap_slope_with_pressure_meV_per_GPa": -22.4, "gap_slope_with_log_volume_eV": 1.59, "least_direct_gap_slope_with_log_volume_eV": 1.1, "hydrostatic_bulk_modulus_GPa": 71.3}, "structure": {"cell": {"a": 10.153, "c": 5.735}, "sites": [["Na", "2a", 0, 0, 0], ["Sm", "6c", 0.1255, 0.3609, 0.2697], ["Si", "2b", "1/3", "2/3", 0.8582], ["S", "2b", "1/3", "2/3", 0.4918], ["S", "6c", 0.0898, 0.2585, 0.7488], ["S", "6c", 0.1129, 0.5901, 0.0045]], "relaxed_in": "r²SCAN", "starting_structure": "a calculated one from the Materials Project"}, "ground_state": {"method": "r²SCAN", "program": "our DFT code", "energy_above_hull_meV_per_atom": 24, "band_gap_eV": 2.36, "magnetic_order_without_4f_moments": "none"}, "notes_on_the_results": {"notes": ["With 2% less and more volume (steps of 0.02 in ln V), and the shape and atoms relaxed, the pressure changes by +1.49 and −1.36 GPa, which is a bulk modulus of 71.3 GPa. Each 1% of volume changes a by 0.35% and c by 0.31%.", "The r²SCAN gap changes by −32 meV when squeezed and by +32 meV when stretched, so dE/d ln V is 1.59 eV and dE/dP is −22.4 meV per GPa.", "The least direct gap changes by −22 meV when squeezed and by +22 meV when stretched, so its dE/d ln V is 1.10 eV and its dE/dP is −15.4 meV per GPa."]}, "run_times": {"this_property": ["Our DFT code, r²SCAN relaxation in a fixed cell, 7 runs (24 atoms, 112 k-points): from 37 s (3 steps) to 94 s (5 steps) on 16 vCPUs, summing to 6.6 min.", "Our DFT code, r²SCAN single point with band energies, 3 runs (24 atoms, 36 k-points, bands at 35 k-points): 20 to 27 s each on 16 vCPUs (AMD EPYC), summing to 69 s.", "Together these used 2.1 vCPU-hours."]}}